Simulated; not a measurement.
{"step": "Si–H → H in one of that atom's back bonds", "site": "a dangling bond on Si, backed by three C", "place": "0.8 Å into the 4H-SiC from interface 2, 4H-SiC(11-20) under SiO₂", "stack": "SiO₂ on 4H-SiC(11-20)", "series": ["H that leaves one passivated site, to end in a back bond (at H164, a dangling bond on Si, backed by three C) in a stack of SiO₂ on 4H-SiC(11-20), by the charge"], "model": "The clean cell has 247 atoms and is 10.7 × 10.1 Å in the plane. It repeats 15 Å of 4H-SiC and 11 Å of amorphous SiO₂, with no vacuum. In the plane the 4H-SiC has r²SCAN's lattice constant (a = 3.078 Å). The film is one small, fully bonded network of about 2.2 g/cm³, which stands in for the glass. Interface 1 has seven Si–O, four C–Si and three C–O bonds to the film. Interface 2 has seven Si–O, five C–Si and two C–O bonds to the film. The cell is one of 48 networks that were annealed by switching bonds under a model of springs, with four H atoms on chosen sorts of site. The learned potential PET-MAD relaxed the lowest, and r²SCAN chose among eight for a low energy, a clean gap, a small field in the channel and a usual density. The cell was aged until 47 anneals and pushes with PET-MAD proposed nothing that r²SCAN put 0.01 eV lower. r²SCAN then relaxed its atoms and its period. A real interface has many local structures, and this is only one.", "method": "Plane-wave PAW DFT in our DFT code, with waves that fade out about a cutoff of 510 eV and end at 561, the one k-point (¼, ¼, ¼) and 0.01 eV of Gaussian smearing. A model of springs sketched routes for this step, with its possible partners and the sides from which they meet. A learned potential followed those, and proposed 3 routes. The meta-GGA r²SCAN took a single point at each one's top, and relaxed the ends of each, with all atoms free in a fixed lattice. It ran a climbing-image nudged elastic band of five inner images on 2 of them, and the one with about the lowest top is given, with a preference for the named bonds and for low ends. The screened hybrid HSE06 then relaxed that route's ends and band again. The values in the double range-separated hybrid HISS are single points on HSE06's structures. The values in the GGA RPBE are single points on r²SCAN's structures. The periodic images of each stage's fitted dipole are removed by this study's own model of layered dielectrics. Every functional's start, top and end were solved with a search for lower electronic states. This is one step at one site of one model, and another mechanism can be lower. The energies have no vibrations, tunnelling or temperature.", "known_errors": "Against 10 measured activation energies of H₂'s reaction with dangling bonds and of the H's loss, with zero-point terms, HSE06 was 0.35 eV off on average (16% of their size). That missed our marks, but beat predicting no change between like cases. The others' mean misses were: HISS 0.36 eV (17%), r²SCAN 0.39 eV (18%). At the Si and Ge of a channel, its barriers counted from H₂ in the gas were on average 0.33 eV too low (21%), and its energies to free an H atom 0.48 eV too high (18%). Some of the measured barriers count from H₂ dissolved in the oxide, which could move that first error by 0.1 eV (6%) either way. Those are all in Si, SiGe, SiC or SiO₂, and no other material's, passivant's or step's energy was checked. In 162 cases drawn at random, a wider search from another seed found a top over 0.1 eV lower in r²SCAN for 11, by up to 1.05 eV (65% of its barrier). In 124 cases, VASP's r²SCAN barrier on the same structures differed by 0.01 eV on average (0.9%).", "notes": ["In r²SCAN the program warned that an end may lie above its minimum, which would make the barrier from it too low."], "conventions": "The reaction energy is the end's less the start's. Each is this route's own local minimum, with the reactants or the products side by side, and their lowest form can lie well under it. Atoms keep their numbers in the clean stack, but for added ones and the site's own H, which follow those, and z runs across the layers. Each near atom is given in one periodic image, so a bond may cross the cell's edge. An IAO charge is an atom's charge in our DFT code's intrinsic atomic orbitals.", "bonds_in_HSE06": {"broken": ["Si9–C10"], "formed": ["C10–H248"]}, "barrier_eV": {"HSE06": 3.43, "HISS": 3.69, "r²SCAN": 3.4, "RPBE": 3.2}, "reverse_barrier_eV": {"HSE06": 0.21, "HISS": 0.26, "r²SCAN": 0.12, "RPBE": 0.18}, "reaction_energy_eV": {"HSE06": 3.23, "HISS": 3.44, "r²SCAN": 3.28, "RPBE": 3.02}, "agreement_of_the_functionals": {"spread_of_the_barrier": "0.49 eV, or 14% of HSE06's barrier", "all_give_the_reaction_energy_one_sign": true}, "paths": {"HSE06": {"distance_along_it_angstrom": [0.0, 0.56, 1.16, 1.77, 2.32, 2.87, 3.43], "uncorrected_energy_eV": [0.0, 0.29, 1.82, 3.43, 3.29, 3.27, 3.23], "lengths_angstrom": {"Si9–C10": [1.87, 1.87, 2.04, 2.33, 2.71, 2.84, 2.59], "C10–H248": [2.72, 2.4, 1.87, 1.31, 1.11, 1.08, 1.1]}}, "r²SCAN": {"distance_along_it_angstrom": [0.0, 0.58, 1.2, 1.78, 2.37, 2.65, 3.08], "uncorrected_energy_eV": [0.0, 0.32, 2.0, 3.4, 3.27, 3.28, 3.28], "lengths_angstrom": {"Si9–C10": [1.87, 1.87, 2.07, 2.37, 2.73, 2.83, 2.78], "C10–H248": [2.72, 2.38, 1.83, 1.32, 1.12, 1.09, 1.09]}}}, "hydrogen's_vibrations_in_r²SCAN": {"moving_atoms_with_all_others_held": ["H248"], "harmonic_modes_per_cm": {"start": [824, 881, 2328], "top": ["558i", 952, 1938], "end": [569, 723, 3029]}, "zero_point_energy_to_add_eV": {"barrier": {"H": -0.071, "D": -0.05}, "reverse_barrier": {"H": -0.089, "D": -0.063}, "reaction_energy": {"H": 0.018, "D": 0.013}}}, "rates": {"about": "Estimates as (kT/h) exp(−barrier/kT), with any zero-point term above, and with no entropy or tunnelling. They are for atoms that already lie as at that end, so the supply of a reactant isn't in them. A barrier under 0.15 eV has none, nor has a path with no top between its ends, or an end that is held or that lies over a dip. The isotope ratio is from the harmonic partition functions of the modes above. An error of 0.1 eV is a factor of 18 at 125 °C, and of 6 at 400 °C.", "forward at 125 °C": {"log10_per_second": {"HSE06": -29.6, "HISS": -32.9, "r²SCAN": -29.2, "RPBE": -26.7}, "spread_in_decades": 6.2, "rate_over_that_with_D_for_every_moving_H": 2.0}, "forward at 400 °C": {"log10_per_second": {"HSE06": -12.0, "HISS": -13.9, "r²SCAN": -11.8, "RPBE": -10.3}, "spread_in_decades": 3.6, "rate_over_that_with_D_for_every_moving_H": 1.7}, "reverse at 125 °C": {"log10_per_second": {"HISS": 10.8}, "rate_over_that_with_D_for_every_moving_H": 2.5}, "reverse at 400 °C": {"log10_per_second": {"HISS": 11.9}, "rate_over_that_with_D_for_every_moving_H": 1.9}}, "electrons_in_HSE06": {"gap of 4H-SiC, eV": 3.13, "start": {"iao_charges": {"H248": -0.12, "Si9": 0.91, "C10": -1.16}}, "top": {"iao_charges": {"H248": 0.14, "Si9": 0.52, "C10": -1.07}, "localised orbitals over the valence edge of 4H-SiC": [{"eV": 1.08, "spin": "both", "filling": 1.0, "largest_shares": {"Si9": 0.32, "C10": 0.13, "H248": 0.13, "C16": 0.06}}]}, "end": {"iao_charges": {"H248": 0.16, "Si9": 0.48, "C10": -1.03}, "localised orbitals over the valence edge of 4H-SiC": [{"eV": 0.71, "spin": "both", "filling": 1.0, "largest_shares": {"Si9": 0.45, "C28": 0.09, "C16": 0.09}}]}}, "ends_in_HSE06": {"start": [{"atom": "H248", "bonds_angstrom": {"Si9": 1.464}}, {"atom": "Si9", "bonds_angstrom": {"H248": 1.464, "C28": 1.854, "C10": 1.871, "C16": 1.891}, "bond_angles_degrees": [106.3, 107.2, 108.7, 108.9, 110.6, 114.9]}, {"atom": "C10", "bonds_angstrom": {"Si180": 1.84, "Si23": 1.855, "Si3": 1.863, "Si9": 1.871}, "bond_angles_degrees": [104.7, 107.6, 108.3, 111.0, 111.3, 113.7]}], "end": [{"atom": "H248", "bonds_angstrom": {"C10": 1.096, "Si9": 1.772}, "bond_angles_degrees": [128.1]}, {"atom": "Si9", "bonds_angstrom": {"H248": 1.772, "C28": 1.91, "C16": 1.982}, "bond_angles_degrees": [74.2, 81.3, 107.9]}, {"atom": "C10", "bonds_angstrom": {"H248": 1.096, "Si180": 1.836, "Si23": 1.854, "Si3": 1.858}, "bond_angles_degrees": [85.6, 107.3, 110.1, 114.4, 117.9, 118.6]}]}, "near_atoms_in_HSE06_angstrom": {"start": {"H248": [-0.28, -1.4, -0.43], "C10": [0.49, 0.9, 0.79], "Si9": [0.49, -0.97, 0.74], "Si3": [-1.27, 1.49, 0.69], "O200": [1.3, 0.27, -1.72], "O222": [-1.98, 0.8, -0.63], "Si180": [1.47, 1.5, -0.65], "C16": [2.26, -1.58, 0.5], "C28": [-0.38, -1.66, 2.22], "Si166": [2.36, -0.99, -1.4], "Si165": [-2.65, -0.62, -1.04], "O224": [-1.76, -1.37, -2.14], "Si23": [1.41, 1.53, 2.28], "C22": [-2.16, 0.86, 2.21], "Si21": [-2.14, -1.03, 2.15], "O239": [3.08, 1.35, -0.47], "C8": [-3.01, -1.62, 0.55], "O226": [1.15, 3.12, -0.7], "O208": [1.79, -2.26, -2.22], "C42": [0.51, 0.88, 3.78], "Si41": [0.51, -1.01, 3.74], "Si29": [3.18, -0.97, 2.1], "C30": [3.19, 0.92, 2.24], "O214": [0.19, -3.89, -0.78], "Si13": [0.5, 3.93, 0.63], "Si27": [-0.39, -3.55, 2.12], "Si15": [2.28, -3.48, 0.68], "C14": [0.57, -4.25, 0.57]}, "top, those over 0.1 Å from the start": {"H248": [0.0, 0.0, 0.0], "C10": [0.46, 0.99, 0.72], "Si9": [0.42, -1.34, 0.64]}, "end, those over 0.1 Å from the start": {"H248": [0.6, 0.04, 1.23], "C10": [0.5, 1.05, 0.81], "Si9": [0.26, -1.5, 0.43], "O214": [0.19, -4.01, -0.82]}}, "other_routes_in_r²SCAN": ["Its top lies 0.10 eV over the given one's."], "run_times": ["r²SCAN relaxation in our DFT code (247 atoms): 31 s on 16 vCPUs (AMD EPYC).", "r²SCAN single point with a search for lower states in our DFT code, 4 runs (247 atoms): 78 to 358 s each on 16 vCPUs (AMD EPYC, Intel Xeon).", "sketches of the reaction's routes from a model of springs: 4 s on 2 vCPUs (AMD EPYC).", "searches for saddles and their ends with a learned potential, and not DFT (247 atoms): 24 s on one shared H100.", "r²SCAN single point in our DFT code, 3 runs (247 atoms): 32 to 71 s each on 16 vCPUs (AMD EPYC, Intel Xeon).", "r²SCAN relaxation of a reaction's end in our DFT code, 6 runs (247 atoms): 40 to 109 s each on 16 vCPUs (AMD EPYC, Intel Xeon).", "r²SCAN elastic band in our DFT code, 2 runs (247 atoms): 692 to 951 s each on 16 vCPUs (Intel Xeon).", "HSE06 relaxation in our DFT code (247 atoms): 183 s on 16 vCPUs (AMD EPYC).", "HSE06 single point with a search for lower states in our DFT code (247 atoms): 29 s on one H200.", "HSE06 relaxation of a reaction's end in our DFT code, 2 runs (247 atoms): 16 to 18 s each on one H100.", "HSE06 elastic band in our DFT code (247 atoms): 60 s on one H100.", "HSE06 single point with a search for lower states in our DFT code, 3 runs (247 atoms): 26 to 33 s each on one H100.", "HISS single point with a search for lower states in our DFT code, 3 runs (247 atoms): 43 to 62 s each on one H100.", "HISS single point with a search for lower states in our DFT code (247 atoms): 47 s on one H200.", "RPBE single point with a search for lower states in our DFT code, 4 runs (247 atoms): 61 to 97 s each on 16 vCPUs (AMD EPYC).", "r²SCAN displacements of hydrogen in our DFT code, 3 runs (247 atoms): 132 to 252 s each on 16 vCPUs (Intel Xeon)."]}